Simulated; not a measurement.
{"formula": "Rh2AuIn", "space_group": "P4/mmm", "property": "Bader charges", "method": {"name": "r²SCAN, with Bader's analysis of the density", "program": "our DFT code", "known_error": "In our tests on over 100 crystals, our DFT code's and VASP's mean charges of an element differed by 0.01 e in the median, and by about 0.3 e at most, in perchlorates, where our DFT code's match a calculation with all the electrons."}, "notes": ["A Bader charge is not an oxidation state: in a salt it's usually smaller, and in an alloy it also counts how the atoms share the space.", "Our own script averages the atoms' charges, and gives any maximum of the density on a bond between two like atoms of a non-metal or metalloid to those atoms.", "Electrons between the atoms, as in an electride, count as an atom's unless the density has a maximum there.", "The values leave out spin–orbit coupling.", "The remaining notes are on the crystal's structure and ground state.", "The magnetic orders were compared without spin–orbit coupling, which is strong on Rh, and can change which is lowest."], "caution": "The crystal's structure or ground state is in some doubt; see the notes after the results.", "values": {"mean_charges_e": {"Rh": -0.23, "Au": -0.35, "In": 0.81}, "mean_basin_volumes_Å3": {"Rh": 16.1, "Au": 17.6, "In": 14.2}}, "structure": {"cell": {"a": 4.419, "c": 3.283}, "sites": [["Rh", "2e", 0, 0.5, 0.5], ["Au", "1a", 0, 0, 0], ["In", "1c", 0.5, 0.5, 0]], "relaxed_in": "r²SCAN", "starting_structure": "a calculated one from the Alexandria database"}, "ground_state": {"method": "r²SCAN", "program": "our DFT code", "energy_above_hull_meV_per_atom": 82, "magnetic_order": "ferromagnetic"}, "notes_on_the_results": {"notes": ["The remaining notes are on the crystal's structure and ground state.", "DFT often gives a metal weak moments that the real one lacks, so this one's may not be real."]}, "run_times": {"this_property": ["Our DFT code, r²SCAN single point with Bader charges (4 atoms, 3,240 k-points, spin-polarised): 55 s on 4 vCPUs (AMD EPYC)."]}}